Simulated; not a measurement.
{"formula": "VFeAlC", "space_group": "P-3m1", "property": "Bader charges", "method": {"name": "r²SCAN, with Bader's analysis of the density", "program": "our DFT code", "known_error": "In our tests on over 100 crystals, our DFT code's and VASP's mean charges of an element differed by 0.01 e in the median, and by about 0.3 e at most, in perchlorates, where our DFT code's match a calculation with all the electrons."}, "notes": ["Sites are numbered by element in the order of the structure's list, and are given only where an element's atoms differ by 0.05 e or more.", "A Bader charge is not an oxidation state: in a salt it's usually smaller, and in an alloy it also counts how the atoms share the space.", "Our own script averages the atoms' charges, and gives any maximum of the density on a bond between two like atoms of a non-metal or metalloid to those atoms.", "Electrons between the atoms, as in an electride, count as an atom's unless the density has a maximum there.", "The remaining notes are on the crystal's structure and ground state.", "r²SCAN puts the magnetic metals Cr, Fe and Co too low in energy beside many of their compounds, so one that has been made can seem unstable, most of all where that element is among its competing phases.", "r²SCAN can give a metal moments that are too large, or that the real one lacks, and can choose the wrong order."], "caution": "The crystal's structure or ground state is in some doubt; see the notes after the results.", "structure": {"cell": {"a": 2.849, "c": 12.759}, "sites": [["V", "2d", "1/3", "2/3", 0.0895], ["Fe", "2d", "1/3", "2/3", 0.4187], ["Al", "2d", "1/3", "2/3", 0.7421], ["C", "1a", 0, 0, 0], ["C", "1b", 0, 0, 0.5]], "relaxed_in": "r²SCAN", "starting_structure": "a guess, made by putting other elements into a known structure and scaling its cell"}, "values": {"mean_charges_e": {"V": 1.02, "Fe": 0.13, "Al": 0.3, "C": -1.45}, "charges_of_unlike_sites_e": {"C1": -1.74, "C2": -1.16}, "mean_basin_volumes_Å3": {"V": 10.0, "Fe": 11.9, "Al": 13.6, "C": 9.3}}, "ground_state": {"method": "r²SCAN", "program": "our DFT code", "energy_above_hull_meV_per_atom": 166, "magnetic_order": "antiferromagnetic", "kind_of_order_is_decided_in_this_method": false}, "notes_on_the_results": {"notes": ["The remaining notes are on the crystal's structure and ground state.", "The magnetic order is undecided, since the lowest states are too close to rank with confidence."]}, "run_times": {"this_property": ["Our DFT code, r²SCAN single point with Bader charges (16 atoms, 800 k-points, spin-polarised): 25 s on 16 vCPUs (AMD EPYC)."]}}